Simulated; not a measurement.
{"formula": "Sc5SbTe4", "space_group": "I4/m", "property": "electric field gradients and quadrupole couplings", "method": {"name": "r²SCAN+rVV10", "program": "dft", "known_error": "In our tests on 74 crystals, 83 quadrupole couplings of various elements lay typically 10% from the measured ones, and within 25% four times in five, though small ones can be far off."}, "notes": ["The gradients are for atoms at rest. Vzz is the tensor's principal value of largest size. A coupling is the size of eQVzz/h, for the isotope's tabulated quadrupole moment Q (Stone, IAEA, INDC(NDS)-0833, 2021). A site's number counts its element's sites in the structure's order.", "Spin–orbit coupling is left out, which can move the gradients at and beside Sb and Te. In our tests it moved some heavy elements' by next to nothing, and Bi's in Bi₂Se₃ by over half."], "caution": "Some of these results are doubtful; see the notes after them.", "structure": {"cell": {"a": 9.273, "c": 5.858}, "sites": [["Sc", "2a", 0, 0, 0], ["Sc", "8h", 0.2092, 0.4001, 0], ["Sb", "2b", 0, 0, 0.5], ["Te", "8h", 0.0968, 0.6976, 0]], "relaxed_in": "r²SCAN+rVV10", "starting_structure": "a calculated one from the Alexandria database"}, "values": {"sites": {"Sc1": {"Vzz_1e21_V_per_m2": -1.86, "asymmetry": 0.0, "isotope": "45Sc", "quadrupole_coupling_size_MHz": 9.9, "highest_NQR_line_MHz": 2.12}, "Sc2": {"Vzz_1e21_V_per_m2": -1.08, "asymmetry": 0.07, "isotope": "45Sc", "quadrupole_coupling_size_MHz": 5.74, "highest_NQR_line_MHz": 1.23}, "Sb": {"Vzz_1e21_V_per_m2": 3.84, "asymmetry": 0.0, "Vzz_axis": "along c (towards a neighbouring Sc)", "isotope": "121Sb", "quadrupole_coupling_size_MHz": 50.4, "highest_NQR_line_MHz": 15.1}, "Te": {"Vzz_1e21_V_per_m2": 0.97, "asymmetry": 0.38}}}, "ground_state": {"method": "r²SCAN+rVV10", "program": "dft", "energy_above_hull_meV_per_atom": 53, "magnetic_order": "none"}, "notes_on_the_results": {"notes": ["By Löwdin's projections, Sb's p orbital along the axis of Vzz holds 1.37 electrons, and the two across it 1.39 each on average. These counts move charge from anions to cations, so they compare only between sites with like neighbours, and to about 0.03 electron. In our tests an imbalance of under 0.2 electron followed the gradient poorly.", "At Sc1, Sc2 and Te, a coarser mesh of k-points may change the gradient by up to a quarter, or by 0.04 × 10²¹ V/m² where it is small."]}, "run_times": {"this_property": ["r²SCAN+rVV10 single point with electric field gradients, 2 runs (10 atoms): 15 s (768 k-points) and 31 s (2,048 k-points) on 16 vCPUs (AMD EPYC).", "r²SCAN+rVV10 single point (10 atoms, 360 k-points): 15 s on 16 vCPUs (AMD EPYC).", "Together these used 16 vCPU-minutes."]}}